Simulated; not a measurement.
{"formula": "YNbO4", "space_group": "P2/c", "property": "lattice thermal conductivity", "of": {"temperature_K": 600}, "method": {"name": "the phonons' Boltzmann equation with three-phonon, four-phonon and isotope scattering, and wave-like tunnelling between branches, on forces from r²SCAN", "program": "The DFT code, phono3py 4.13 and FourPhonon 1.3, with our own scripts for the force constants", "known_error": "In our test of r²SCAN near 300 K on 7 crystals with such strongly damped phonons, it was typically a factor of 1.4 from the measured value, and mostly too low."}, "notes": ["The crystal is taken as perfectly ordered, and any mixing of its elements on one kind of site, as in a solid solution, would usually lower the conductivity, and greatly if their masses differ widely.", "The conductivity is a mean over directions, for the perfect lattice as it is at 0 K, whether or not that survives to this temperature.", "The force constants were fitted to the forces in 118 randomly displaced supercells, with Born charges found by perturbation theory with r²SCAN.", "The strongest bonds set the cubic forces' share, which says little of a loosely held atom.", "The carriers' medians are weighted by the heat that each mode carries, and that of the free path needn't be the product of the other two. These medians follow whichever modes still carry the heat, so more scattering can raise them.", "Branches are counted from the lowest at each wavevector.", "The phonons' mesh has 729 wavevectors, and a listed mode's share of the heat is that of all its equivalent wavevectors together. The modes nearest Γ also stand for the longer waves that the mesh misses, so their shares, and those of the lowest frequencies, depend on the mesh.", "Tunnelling between branches is in the conductivity, and is left out of the shares of the heat and of the medians.", "An element's sites are numbered in the order in which the structure lists them.", "Wavevectors q are in the reciprocal axes of the conventional cell.", "The remaining notes are on the crystal's structure and ground state.", "In a wide-gap oxide of Ti, V, Nb, Ta, Mo or W, the gap in r²SCAN is typically 0 to 15% below the measured edge of absorption, by our tests."], "caution": "Some of these results are doubtful; see the notes after them.", "values": {"conductivity_W_per_m_K": 3.6, "conductivity_by_axis_W_per_m_K": {"a": 3.7, "b": 3.0, "c": 3.9}, "principal_conductivities_W_per_m_K": [3.0, 3.6, 4.1], "isotopically_pure_conductivity_W_per_m_K": 3.6, "conductivity_in_100_nm_grains_W_per_m_K": 3.1, "conductivity_by_axis_within_one_100_nm_grain_W_per_m_K": {"a": 3.1, "b": 2.7, "c": 3.4}, "frequency_below_which_heat_is_carried_in_100_nm_grains_cm-1": {"50%": 104, "90%": 420}, "percent_of_heat_by_the_lowest_three_branches_in_100_nm_grains": 62, "lattice_thermal_diffusivity_mm2_per_s": 1.1, "isochoric_heat_capacity_MJ_per_m3_K": 3.13, "heat_carriers": {"median_free_path_nm": 8.0, "median_speed_km_per_s": 3.3, "median_lifetime_ps": 2.2, "percent_of_heat_capacity_that_carries_half_the_heat": 1.3}, "frequency_below_which_heat_is_carried_cm-1": {"50%": 91, "90%": 382}, "percent_of_heat_by_frequency_cm-1": {"0 to 100": 55, "100 to 200": 25, "200 to 300": 7, "300 to 400": 4, "400 to 500": 3, "500 to 600": 1, "600 to 700": 3, "over 700": 3}, "percent_of_heat_by_branch": {"1": 17, "2": 28, "3": 23, "4": 2, "5": 3, "6": 2, "7 to 36": 25}, "modes_that_carry_the_most_heat": [{"branch": 3, "at": "q = (1/9, 0, 0)", "equivalent_wavevectors": 2, "frequency_cm-1": 56, "speed_km_per_s": 7.6, "lifetime_ps": 15, "percent_of_heat": 4.3}, {"branch": 3, "at": "q = (0, 0, 1/9)", "equivalent_wavevectors": 2, "frequency_cm-1": 51, "speed_km_per_s": 7.2, "lifetime_ps": 12, "percent_of_heat": 3.0}, {"branch": 3, "at": "q = (0, 1/9, 1/9)", "equivalent_wavevectors": 4, "frequency_cm-1": 64, "speed_km_per_s": 6.4, "lifetime_ps": 4.8, "percent_of_heat": 1.6}, {"branch": 2, "at": "q = (1/9, 1/9, 0)", "equivalent_wavevectors": 4, "frequency_cm-1": 38, "speed_km_per_s": 3.8, "lifetime_ps": 13, "percent_of_heat": 1.6}, {"branch": 2, "at": "q = (1/9, 0, −1/9)", "equivalent_wavevectors": 2, "frequency_cm-1": 39, "speed_km_per_s": 3.9, "lifetime_ps": 20, "percent_of_heat": 1.4}, {"branch": 3, "at": "q = (1/9, 1/9, 0)", "equivalent_wavevectors": 4, "frequency_cm-1": 67, "speed_km_per_s": 6.5, "lifetime_ps": 3.8, "percent_of_heat": 1.4}, {"branch": 3, "at": "q = (0, 1/9, 0)", "equivalent_wavevectors": 2, "frequency_cm-1": 42, "speed_km_per_s": 6.0, "lifetime_ps": 7.6, "percent_of_heat": 1.3}, {"branch": 2, "at": "q = (1/9, 1/9, 1/9)", "equivalent_wavevectors": 4, "frequency_cm-1": 49, "speed_km_per_s": 3.8, "lifetime_ps": 12, "percent_of_heat": 1.3}], "heat_capacity_weighted_anharmonic_linewidth_percent_of_frequency": 4.3, "cubic_forces_at_classical_thermal_displacements_percent_of_harmonic": 20, "four_phonon_percent_of_heat_carrying_phonons_scattering": 9, "tunnelling_percent_of_conductivity": 18}, "structure": {"cell": {"a": 5.106, "b": 5.43, "c": 5.313, "beta": 95.66}, "sites": [["Y", "2e", 0, 0.2408, 0.25], ["Nb", "2f", 0.5, 0.7039, 0.25], ["O", "4g", 0.2533, 0.0792, 0.5948], ["O", "4g", 0.2639, 0.4401, 0.9802]], "relaxed_in": "r²SCAN", "starting_structure": "a calculated one from the Alexandria database"}, "ground_state": {"method": "r²SCAN", "program": "dft", "energy_above_hull_meV_per_atom": 0, "magnetic_order": "none"}, "notes_on_the_results": {"notes": ["The direction of the lowest principal value lies along b.", "The conductivity would be 8% higher without four-phonon scattering, and unchanged in the relaxation-time approximation.", "Our own correction for the longest sound waves, which phono3py's mesh samples poorly, gives 10% of the conductivity.", "The grains' walls are taken to scatter every phonon. The conductivity in grains includes 0.64 W/(m K) of tunnelling, which was calculated again with the walls' scattering added to the modes' widths. The values by axis within one grain include tunnelling.", "Tunnelling isn't calculated again for the mean values without four-phonon scattering and with one isotope of each element, but is held at 0.63 W/(m K).", "By the fitted force constants, the lowest optical mode at Γ is 136 cm⁻¹, with 42% of its kinetic energy on Nb, 30% on O (15% on O1 and 15% on O2) and 28% on Y; and the lowest mode of the waves that double the cell, at q = (1/2, 0, 0), is 77 cm⁻¹, moving the atoms mostly along c, with 49% of its kinetic energy on Y, 37% on O (20% on O1 and 17% on O2) and 14% on Nb. A mode can be low because its atoms are heavy, so these shares needn't show which atom is held most loosely.", "At 600 K its phonons are strongly damped. Heat then also shifts their frequencies, which is left out, and can change the value by a third or more.", "A separate calculation of its harmonic spectrum, by frozen waves, found no imaginary mode at its own wavevectors."]}, "run_times": {"this_property": ["Drawing of randomly displaced supercells: 2 s on 4 vCPUs (Intel Xeon).", "r²SCAN single point, 32 runs: from 7 s (48 atoms, 12 k-points) to 16 s (60 atoms, 12 k-points) on 16 vCPUs (AMD EPYC), summing to 6.0 min.", "r²SCAN single point, 90 runs: from 13 s (48 atoms, 4 k-points) to 33 s (36 atoms, 18 k-points) on 4 vCPUs (AMD EPYC), summing to 32 min.", "r²SCAN DFPT permittivity and Born charges with their ground state (12 atoms, 72 k-points, further k-points of its own for the field's response): 7 s on 16 vCPUs (AMD EPYC).", "phono3py and FourPhonon, phonon Boltzmann transport with three-phonon scattering and randomly sampled four-phonon processes, after a fit of force constants to given forces (12 atoms, 729 three-phonon q-points): 6.7 min on 16 vCPUs (AMD EPYC).", "Together these used 5.5 vCPU-hours."]}}